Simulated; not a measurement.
{"series": "Selective deposition: each inhibitor on bare tetragonal W₂N(001), of the β-Mo₂N type", "what_changes": "the inhibitor", "about": "These values are gathered from the members' own records, and the series may have further members that aren't given here. A pair of members is compared in the methods that have both. The methods disagree on it if two put it in opposite orders, each by more than any stated margin, and it's otherwise too close to tell if one is within that margin. Signs are counted likewise. A percentage is null where the mean size is within the margin. Agreement between methods doesn't show that they're right.", "quantities": [{"quantity": "the whole molecule's adsorption energy, in eV", "methods_and_checks": ["Plane-wave PAW DFT on slabs in the DFT code. Learned potentials proposed the structures, r²SCAN+rVV10 converged them, and any other method is a single point on those. Energies have no zero-point terms. The fastest of the searched reactions is taken for each member, by transition-state theory at 250 °C and 10 Pa, so its sort can change along the series. No rate can exceed the gas's collisions with a site. A star marks what is bound to the surface, and an amorphous face is one small patch, whose sites may not be typical. A product can fall back until its by-product leaves, or until a further step uses it up, which is assumed to take a second. An H atom that splits off an arriving molecule on a metal is assumed not to return. This method's transition states missed our check against measurements: r²SCAN+rVV10 put 18 of 19, mostly of small molecules on silicon and metals, lower against the gas than experiments do, and was off by 0.38 eV on average (76% of their mean size, or 3.7 decades in a rate at 250 °C), and rev-vdW-DF2 by 0.30 eV (59%). A second check judged r²SCAN+rVV10's mean errors by pass marks that we fixed beforehand. Its measurements are mostly of small molecules, and its desorptions mostly of weakly bound ones, near 200 K. The 55 free-energy barriers to desorption from metals were 22% off, mostly too high, which passes, but is no better than guessing one value for all (rev-vdW-DF2 was 30% off, mostly too low, and misses). Without Au and Ag r²SCAN+rVV10's error is 32%, which would miss. The 31 on bare oxides and graphite were 18% off, which passes (rev-vdW-DF2 was 29% off, and misses). The 20 prefactors of desorption were 1.5 decades off, mostly too high, which only just passes, but is no better than guessing one value for all. The 16 free-energy barriers to a first reaction on metals were 26% off, mostly too low, which misses (rev-vdW-DF2 was 26% off, mostly too low, and misses). The 14 free-energy barriers to a layer's decomposition on metals were 51% off, mostly too high, which misses, and is no better than guessing one value for all (rev-vdW-DF2 was 50% off, and misses). The worst was four times too high, in a perfect layer that left its fragments no free site, and 3 more layers gave no value. The 10 chances that a precursor reacts at a collision were 4.2 decades off, too high in 8, which misses, and is no better than guessing one value for all (rev-vdW-DF2 was 4.0 decades off, too high in 8, and misses). About half of those references are our estimates from the dose that saturates a face, whereas the calculation is for its best site. The 12 chances that H₂ or CH₄ reacts at a collision with a metal were 1.6 decades off, too high in 12, which passes (rev-vdW-DF2 was 1.0 decades off, too high in 10, and passes). The 43 full layers' densities were 27% off, which misses. On metals the outcome was right for 42 of 43 molecules that react on heating, and 18 of 27 that leave whole, which misses. Another 5 of its slowest cases hadn't ended. No rate was checked for a precursor of Mo, Ru or Hf, on a native oxide, or for any precursor on a layer. These are calculated steps on ideal slabs, and no forecast of whether or where a film grows, even where the methods agree. A rule that we built on such steps called 22 of 50 published cases of selective deposition rightly (44%), where always saying “no selectivity” gets 25."], "members": [{"member": "SiMe₃(NMe₂) [(dimethylamino)trimethylsilane]", "r²SCAN+rVV10": -1.76, "rev-vdW-DF2": -1.43, "optB88-vdW": -1.49}, {"member": "aniline", "r²SCAN+rVV10": -3.53, "rev-vdW-DF2": -3.05, "optB88-vdW": -2.98}], "agreement": {"margin": 0.03, "all methods": {"on_each_member's_sign": {"agree": 2, "disagree": 0}, "on_each_pair's_order": {"agree": 1, "disagree": 0}}, "rev-vdW-DF2 against r²SCAN+rVV10": {"on_each_member's_sign": {"agree": 2, "disagree": 0}, "on_each_pair's_order": {"agree": 1, "disagree": 0}, "mean_difference": 0.405, "mean_absolute_difference_as_percent_of_the_mean_size": 15.3, "mean_absolute_difference_in_changes_between_members_as_percent_of_their_mean_size": 8.5}, "optB88-vdW against r²SCAN+rVV10": {"on_each_member's_sign": {"agree": 2, "disagree": 0}, "on_each_pair's_order": {"agree": 1, "disagree": 0}, "mean_difference": 0.41, "mean_absolute_difference_as_percent_of_the_mean_size": 15.5, "mean_absolute_difference_in_changes_between_members_as_percent_of_their_mean_size": 15.8}}}, {"quantity": "the energy of the fastest reaction's top, from the reactants, in eV", "methods_and_checks": ["Plane-wave PAW DFT on slabs in the DFT code. Learned potentials proposed the structures, r²SCAN+rVV10 converged them, and any other method is a single point on those. Energies have no zero-point terms. The fastest of the searched reactions is taken for each member, by transition-state theory at 250 °C and 10 Pa, so its sort can change along the series. No rate can exceed the gas's collisions with a site. A star marks what is bound to the surface, and an amorphous face is one small patch, whose sites may not be typical. A product can fall back until its by-product leaves, or until a further step uses it up, which is assumed to take a second. An H atom that splits off an arriving molecule on a metal is assumed not to return. This method's transition states missed our check against measurements: r²SCAN+rVV10 put 18 of 19, mostly of small molecules on silicon and metals, lower against the gas than experiments do, and was off by 0.38 eV on average (76% of their mean size, or 3.7 decades in a rate at 250 °C), and rev-vdW-DF2 by 0.30 eV (59%). A second check judged r²SCAN+rVV10's mean errors by pass marks that we fixed beforehand. Its measurements are mostly of small molecules, and its desorptions mostly of weakly bound ones, near 200 K. The 55 free-energy barriers to desorption from metals were 22% off, mostly too high, which passes, but is no better than guessing one value for all (rev-vdW-DF2 was 30% off, mostly too low, and misses). Without Au and Ag r²SCAN+rVV10's error is 32%, which would miss. The 31 on bare oxides and graphite were 18% off, which passes (rev-vdW-DF2 was 29% off, and misses). The 20 prefactors of desorption were 1.5 decades off, mostly too high, which only just passes, but is no better than guessing one value for all. The 16 free-energy barriers to a first reaction on metals were 26% off, mostly too low, which misses (rev-vdW-DF2 was 26% off, mostly too low, and misses). The 14 free-energy barriers to a layer's decomposition on metals were 51% off, mostly too high, which misses, and is no better than guessing one value for all (rev-vdW-DF2 was 50% off, and misses). The worst was four times too high, in a perfect layer that left its fragments no free site, and 3 more layers gave no value. The 10 chances that a precursor reacts at a collision were 4.2 decades off, too high in 8, which misses, and is no better than guessing one value for all (rev-vdW-DF2 was 4.0 decades off, too high in 8, and misses). About half of those references are our estimates from the dose that saturates a face, whereas the calculation is for its best site. The 12 chances that H₂ or CH₄ reacts at a collision with a metal were 1.6 decades off, too high in 12, which passes (rev-vdW-DF2 was 1.0 decades off, too high in 10, and passes). The 43 full layers' densities were 27% off, which misses. On metals the outcome was right for 42 of 43 molecules that react on heating, and 18 of 27 that leave whole, which misses. Another 5 of its slowest cases hadn't ended. No rate was checked for a precursor of Mo, Ru or Hf, on a native oxide, or for any precursor on a layer. These are calculated steps on ideal slabs, and no forecast of whether or where a film grows, even where the methods agree. A rule that we built on such steps called 22 of 50 published cases of selective deposition rightly (44%), where always saying “no selectivity” gets 25."], "members": [{"member": "SiMe₃(NMe₂) [(dimethylamino)trimethylsilane]", "note": "SiMe₃(NMe₂) → C₅H₁₄NSi* + H*, by C–H scission, on the face's metal atoms.", "r²SCAN+rVV10": -1.3, "rev-vdW-DF2": -0.89, "optB88-vdW": -0.89}, {"member": "aniline", "note": "aniline → C₆H₆N* + H*, by C–H scission, on the face's metal atoms.", "r²SCAN+rVV10": -2.95, "rev-vdW-DF2": -2.48, "optB88-vdW": -2.33}], "agreement": {"margin": 0.03, "all methods": {"on_each_member's_sign": {"agree": 2, "disagree": 0}, "on_each_pair's_order": {"agree": 1, "disagree": 0}}, "rev-vdW-DF2 against r²SCAN+rVV10": {"on_each_member's_sign": {"agree": 2, "disagree": 0}, "on_each_pair's_order": {"agree": 1, "disagree": 0}, "mean_difference": 0.44, "mean_absolute_difference_as_percent_of_the_mean_size": 20.7, "mean_absolute_difference_in_changes_between_members_as_percent_of_their_mean_size": 3.6}, "optB88-vdW against r²SCAN+rVV10": {"on_each_member's_sign": {"agree": 2, "disagree": 0}, "on_each_pair's_order": {"agree": 1, "disagree": 0}, "mean_difference": 0.515, "mean_absolute_difference_as_percent_of_the_mean_size": 24.2, "mean_absolute_difference_in_changes_between_members_as_percent_of_their_mean_size": 12.7}}}, {"quantity": "the fastest reaction's barrier from the bound molecule, in eV", "methods_and_checks": ["Plane-wave PAW DFT on slabs in the DFT code. Learned potentials proposed the structures, r²SCAN+rVV10 converged them, and any other method is a single point on those. Energies have no zero-point terms. The fastest of the searched reactions is taken for each member, by transition-state theory at 250 °C and 10 Pa, so its sort can change along the series. No rate can exceed the gas's collisions with a site. A star marks what is bound to the surface, and an amorphous face is one small patch, whose sites may not be typical. A product can fall back until its by-product leaves, or until a further step uses it up, which is assumed to take a second. An H atom that splits off an arriving molecule on a metal is assumed not to return. This method's transition states missed our check against measurements: r²SCAN+rVV10 put 18 of 19, mostly of small molecules on silicon and metals, lower against the gas than experiments do, and was off by 0.38 eV on average (76% of their mean size, or 3.7 decades in a rate at 250 °C), and rev-vdW-DF2 by 0.30 eV (59%). A second check judged r²SCAN+rVV10's mean errors by pass marks that we fixed beforehand. Its measurements are mostly of small molecules, and its desorptions mostly of weakly bound ones, near 200 K. The 55 free-energy barriers to desorption from metals were 22% off, mostly too high, which passes, but is no better than guessing one value for all (rev-vdW-DF2 was 30% off, mostly too low, and misses). Without Au and Ag r²SCAN+rVV10's error is 32%, which would miss. The 31 on bare oxides and graphite were 18% off, which passes (rev-vdW-DF2 was 29% off, and misses). The 20 prefactors of desorption were 1.5 decades off, mostly too high, which only just passes, but is no better than guessing one value for all. The 16 free-energy barriers to a first reaction on metals were 26% off, mostly too low, which misses (rev-vdW-DF2 was 26% off, mostly too low, and misses). The 14 free-energy barriers to a layer's decomposition on metals were 51% off, mostly too high, which misses, and is no better than guessing one value for all (rev-vdW-DF2 was 50% off, and misses). The worst was four times too high, in a perfect layer that left its fragments no free site, and 3 more layers gave no value. The 10 chances that a precursor reacts at a collision were 4.2 decades off, too high in 8, which misses, and is no better than guessing one value for all (rev-vdW-DF2 was 4.0 decades off, too high in 8, and misses). About half of those references are our estimates from the dose that saturates a face, whereas the calculation is for its best site. The 12 chances that H₂ or CH₄ reacts at a collision with a metal were 1.6 decades off, too high in 12, which passes (rev-vdW-DF2 was 1.0 decades off, too high in 10, and passes). The 43 full layers' densities were 27% off, which misses. On metals the outcome was right for 42 of 43 molecules that react on heating, and 18 of 27 that leave whole, which misses. Another 5 of its slowest cases hadn't ended. No rate was checked for a precursor of Mo, Ru or Hf, on a native oxide, or for any precursor on a layer. These are calculated steps on ideal slabs, and no forecast of whether or where a film grows, even where the methods agree. A rule that we built on such steps called 22 of 50 published cases of selective deposition rightly (44%), where always saying “no selectivity” gets 25."], "members": [{"member": "SiMe₃(NMe₂) [(dimethylamino)trimethylsilane]", "note": "SiMe₃(NMe₂) → C₅H₁₄NSi* + H*, by C–H scission, on the face's metal atoms.", "r²SCAN+rVV10": 0.46, "rev-vdW-DF2": 0.53, "optB88-vdW": 0.61}, {"member": "aniline", "note": "aniline → C₆H₆N* + H*, by C–H scission, on the face's metal atoms.", "r²SCAN+rVV10": 0.58, "rev-vdW-DF2": 0.57, "optB88-vdW": 0.65}], "agreement": {"margin": 0.03, "all methods": {"on_each_member's_sign": {"agree": 2, "disagree": 0}, "on_each_pair's_order": {"agree": 1, "disagree": 0}}, "rev-vdW-DF2 against r²SCAN+rVV10": {"on_each_member's_sign": {"agree": 2, "disagree": 0}, "on_each_pair's_order": {"agree": 1, "disagree": 0}, "mean_difference": 0.03, "mean_absolute_difference_as_percent_of_the_mean_size": 7.7, "mean_absolute_difference_in_changes_between_members_as_percent_of_their_mean_size": 66.7}, "optB88-vdW against r²SCAN+rVV10": {"on_each_member's_sign": {"agree": 2, "disagree": 0}, "on_each_pair's_order": {"agree": 1, "disagree": 0}, "mean_difference": 0.11, "mean_absolute_difference_as_percent_of_the_mean_size": 21.2, "mean_absolute_difference_in_changes_between_members_as_percent_of_their_mean_size": 66.7}}}, {"quantity": "the fastest reaction's effective free-energy barrier G at 250 °C and 10 Pa, in eV, such that its rate for a site is (kT/h) exp(−G/kT)", "methods_and_checks": ["Plane-wave PAW DFT on slabs in the DFT code. Learned potentials proposed the structures, r²SCAN+rVV10 converged them, and any other method is a single point on those. Energies have no zero-point terms. The fastest of the searched reactions is taken for each member, by transition-state theory at 250 °C and 10 Pa, so its sort can change along the series. No rate can exceed the gas's collisions with a site. A star marks what is bound to the surface, and an amorphous face is one small patch, whose sites may not be typical. A product can fall back until its by-product leaves, or until a further step uses it up, which is assumed to take a second. An H atom that splits off an arriving molecule on a metal is assumed not to return. This method's transition states missed our check against measurements: r²SCAN+rVV10 put 18 of 19, mostly of small molecules on silicon and metals, lower against the gas than experiments do, and was off by 0.38 eV on average (76% of their mean size, or 3.7 decades in a rate at 250 °C), and rev-vdW-DF2 by 0.30 eV (59%). A second check judged r²SCAN+rVV10's mean errors by pass marks that we fixed beforehand. Its measurements are mostly of small molecules, and its desorptions mostly of weakly bound ones, near 200 K. The 55 free-energy barriers to desorption from metals were 22% off, mostly too high, which passes, but is no better than guessing one value for all (rev-vdW-DF2 was 30% off, mostly too low, and misses). Without Au and Ag r²SCAN+rVV10's error is 32%, which would miss. The 31 on bare oxides and graphite were 18% off, which passes (rev-vdW-DF2 was 29% off, and misses). The 20 prefactors of desorption were 1.5 decades off, mostly too high, which only just passes, but is no better than guessing one value for all. The 16 free-energy barriers to a first reaction on metals were 26% off, mostly too low, which misses (rev-vdW-DF2 was 26% off, mostly too low, and misses). The 14 free-energy barriers to a layer's decomposition on metals were 51% off, mostly too high, which misses, and is no better than guessing one value for all (rev-vdW-DF2 was 50% off, and misses). The worst was four times too high, in a perfect layer that left its fragments no free site, and 3 more layers gave no value. The 10 chances that a precursor reacts at a collision were 4.2 decades off, too high in 8, which misses, and is no better than guessing one value for all (rev-vdW-DF2 was 4.0 decades off, too high in 8, and misses). About half of those references are our estimates from the dose that saturates a face, whereas the calculation is for its best site. The 12 chances that H₂ or CH₄ reacts at a collision with a metal were 1.6 decades off, too high in 12, which passes (rev-vdW-DF2 was 1.0 decades off, too high in 10, and passes). The 43 full layers' densities were 27% off, which misses. On metals the outcome was right for 42 of 43 molecules that react on heating, and 18 of 27 that leave whole, which misses. Another 5 of its slowest cases hadn't ended. No rate was checked for a precursor of Mo, Ru or Hf, on a native oxide, or for any precursor on a layer. These are calculated steps on ideal slabs, and no forecast of whether or where a film grows, even where the methods agree. A rule that we built on such steps called 22 of 50 published cases of selective deposition rightly (44%), where always saying “no selectivity” gets 25."], "members": [{"member": "SiMe₃(NMe₂) [(dimethylamino)trimethylsilane]", "note": "SiMe₃(NMe₂) → C₅H₁₄NSi* + H*, by C–H scission, on the face's metal atoms. In r²SCAN+rVV10 that rate is 10^4.3 s⁻¹.", "r²SCAN+rVV10": 0.9, "rev-vdW-DF2": 0.91, "optB88-vdW": 0.91}, {"member": "aniline", "note": "aniline → C₆H₆N* + H*, by C–H scission, on the face's metal atoms. In r²SCAN+rVV10 that rate is 10^4.4 s⁻¹. By r²SCAN+rVV10 at 250 °C its H could return within a second, so its rate holds only if that H is carried off. Even unreacted, the molecule stays bound for over a second.", "r²SCAN+rVV10": 0.9, "rev-vdW-DF2": 0.9, "optB88-vdW": 0.9}], "agreement": {"margin": 0.05, "all methods": {"on_each_member's_sign": {"agree": 2, "disagree": 0}, "on_each_pair's_order": {"agree": 0, "disagree": 0, "too_close_to_tell": 1}}, "rev-vdW-DF2 against r²SCAN+rVV10": {"on_each_member's_sign": {"agree": 2, "disagree": 0}, "on_each_pair's_order": {"agree": 0, "disagree": 0, "too_close_to_tell": 1}, "mean_difference": 0.005, "mean_absolute_difference_as_percent_of_the_mean_size": 0.6, "mean_absolute_difference_in_changes_between_members_as_percent_of_their_mean_size": null}, "optB88-vdW against r²SCAN+rVV10": {"on_each_member's_sign": {"agree": 2, "disagree": 0}, "on_each_pair's_order": {"agree": 0, "disagree": 0, "too_close_to_tell": 1}, "mean_difference": 0.005, "mean_absolute_difference_as_percent_of_the_mean_size": 0.6, "mean_absolute_difference_in_changes_between_members_as_percent_of_their_mean_size": null}}}]}